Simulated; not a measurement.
{"material": "amorphous SiO₂/largely crystalline HfO₂ with an oxide layer of 50% Dy and 50% Sr", "family": "dipole layers between amorphous silica and largely crystalline hafnia", "design": {"dopant": "Dy", "codopant": "Sr", "share": 50}, "added_cations_1e14_per_cm2": {"Dy": 3.63, "Sr": 3.63}, "method": "Learned potentials made this structure. NEP89 quenched the two films, and PET-MAD relaxed them, and then, with every mass set to 25 u, melted the middle of the stack at 5000 K, held it at 3200 K for 4.5 ps, cooled it to 1400 K in 9 ps and then to 100 K, and relaxed it. r²SCAN in our DFT code at 500 eV (PAW, Γ point, dipole correction) then relaxed it for up to 12 steps, towards 0.12 eV/Å. Atoms tagged 0 stayed where the potentials put them, and those tagged 2 moved as one body. The undoped stacks' and crystalline oxides' values were calculated beforehand in our DFT code, with the same PAW files. A threshold shift is the vacuum step of a blank, which is the same stack with a layer of HfO₂, less this stack's. The learned potential is poor for open 4f shells, so it melted Y in place of Dy, and only the DFT relaxation tells the two apart. There Dy is trivalent, with its 4f electrons held in the core, so their levels are left out of the gap.", "check_against_measurements": "This method missed its check: for six elements, differences between mean shifts were 0.32 V off, where 0.25 was allowed and predicting no change gives 0.44. That supports a large change's direction, and not its size. The other quantities are unchecked. Measured with Dy alone, in other stacks: about −0.25 V from a 1 nm cap, of which an unknown share reached the interface (Van Elshocht et al., Journal of Vacuum Science and Technology B 27, 209, 2009). Measured with Sr alone, in other stacks: the most negative of five caps of unknown dose (Kirsch et al., Applied Physics Letters, 2008), whose shifts were 0.25 to 0.6 V in size (Sivasubramani et al., VLSI Symposium 2007).", "limits": "There is no silicon channel, gate metal or fixed charge, and the layer was put at the interface by hand. The potentials have no explicit long-range electrostatics. PET-MAD's energies favour large dipoles more than r²SCAN's do, so it probably exaggerates differences between layers. The slab's free faces can set its gap. The melt's height is fixed by an assumed volume for each oxide, which the added thickness mostly repeats.", "note": "This is one small glass. Its step scatters from glass to glass by 0.6 to 1.2 V, depending on the layer, so only the mean of many is a prediction. A state's shares are as our DFT code divides it among the atoms, and another division would give other shares.", "caution": "Some of these results are doubtful; see the notes after them.", "zero_of_the_shifts": "The blank only adds HfO₂ to HfO₂, which should shift nothing, yet its vacuum step lies 0.26 ± 0.05 V from that of the stack with no layer, for an unknown cause. So the zero of these shifts is unsure by about that much, and those from the blank were mostly more negative than the measured ones.", "threshold_shift_of_all_cells_V": {"mean": -0.905, "standard_error": 0.085, "cells": 127, "mean_from_the_stack_with_no_layer": -0.65}, "r2SCAN": {"vacuum_step_hafnia_less_silica_eV": -0.234, "slab_gap_eV": 4.073, "highest_filled_state_shares": {"O": 0.94, "Si": 0.0, "Hf": 0.03, "Dy": 0.03, "Sr": 0.0}, "lowest_empty_state_shares": {"O": 0.65, "Si": 0.31, "Hf": 0.01, "Dy": 0.0, "Sr": 0.02}, "threshold_shift_V": -1.374, "largest_force_left_eV_per_angstrom": 0.102, "dopants": {"Dy": {"effective_coordination_number": 5.57, "oxygen_bond_angstrom": 2.291, "share_of_its_oxygens_on_Si": 0.22, "share_of_its_oxygens_on_Hf": 0.72}, "Sr": {"effective_coordination_number": 5.62, "oxygen_bond_angstrom": 2.579, "share_of_its_oxygens_on_Si": 0.71, "share_of_its_oxygens_on_Hf": 0.29}}, "Si_O_Si_bridges": 42, "oxygens_on_one_Si": 12, "O_O_bonds": 0}, "structure_from_the_learned_potentials": {"cell_angstrom": [10.5, 10.5, 29.0], "elements": "O O O Si O Si O Si O O O Si Si O Si O Si O O Si O O O Si Si O O O Si Si O Si O Si O Si O Si O Si O O Si O Si O O O O Si O O O O O O O O O O Si O Si O Si O O O O O Si O Hf Hf O Hf O O O O O O Hf O Hf Hf O Hf O Hf O O O O O Hf Hf Hf O O Hf O Hf O O O O Hf Hf O O O Hf O O O Hf O O Hf O O O Hf O O O O O O Hf O Hf O O O Hf O O Hf O O Hf O Dy O Sr Dy Sr O O O Sr Dy O O O Sr O O Dy O", "tags": "111010011010001111101001000000111001010101100100101101010011110010001110222112122122121111221112111212121121212122121122212221212111212212121221111111111111111111", "positions_angstrom": [[2.929, 5.764, 10.102], [3.199, 4.643, 12.446], [4.565, 0.568, 9.91], [3.048, 6.274, 8.541], [5.957, 6.29, 10.067], [3.704, 4.766, 6.076], [3.866, 1.414, 7.586], [3.552, 10.414, 10.95], [0.263, 0.416, 12.576], [5.513, 8.206, 5.461], [5.278, 6.292, 13.839], [8.765, 9.824, 6.394], [5.03, 0.634, 8.403], [2.208, 0.648, 5.637], [2.82, 1.145, 13.681], [6.433, 0.166, 11.67], [5.674, 7.471, 9.03], [0.517, 8.334, 12.439], [8.329, 1.386, 10.015], [8.962, 6.721, 6.585], [7.908, 6.607, 14.227], [8.94, 5.704, 7.864], [10.147, 10.12, 5.549], [4.388, 6.379, 15.261], [7.987, 1.631, 8.38], [7.657, 6.452, 5.614], [0.04, 3.918, 9.022], [5.44, 9.821, 7.511], [5.764, 9.775, 5.904], [8.961, 4.293, 8.661], [4.345, 9.126, 11.631], [6.002, 9.128, 11.397], [0.906, 1.44, 9.287], [3.611, 1.467, 5.986], [2.461, 5.691, 5.473], [6.742, 6.596, 13.178], [8.666, 0.412, 7.583], [7.975, 0.724, 11.499], [1.766, 6.825, 7.72], [1.062, 10.325, 9.203], [6.324, 6.992, 7.658], [7.821, 4.389, 9.87], [3.442, 4.359, 10.896], [6.371, 1.542, 8.453], [6.106, 6.777, 6.053], [8.679, 9.772, 11.79], [8.414, 3.063, 7.731], [5.112, 5.533, 5.65], [2.387, 9.819, 10.025], [1.471, 6.856, 6.11], [6.236, 8.77, 9.818], [10.441, 9.604, 10.087], [4.819, 0.511, 5.309], [4.414, 4.824, 15.823], [8.879, 8.308, 6.99], [5.092, 4.0, 10.696], [3.632, 4.993, 7.696], [3.628, 3.132, 5.663], [2.893, 6.717, 14.754], [0.231, 3.097, 11.425], [10.31, 9.586, 11.735], [6.58, 7.967, 12.334], [1.202, 9.896, 6.056], [1.726, 8.403, 5.576], [6.484, 4.907, 10.649], [1.096, 9.805, 7.66], [4.09, 7.516, 8.739], [7.354, 10.024, 5.577], [8.274, 1.8, 12.691], [2.51, 3.265, 10.131], [0.921, 2.912, 9.985], [10.402, 6.494, 5.843], [4.1, 9.286, 23.257], [9.357, 9.281, 23.269], [5.247, 0.533, 23.691], [2.97, 9.443, 19.396], [1.705, 3.975, 20.088], [0.321, 2.281, 21.872], [5.099, 7.404, 16.268], [5.572, 5.785, 21.872], [5.243, 4.036, 23.686], [1.721, 7.639, 19.784], [4.096, 5.783, 23.256], [8.103, 2.282, 21.686], [5.835, 0.507, 18.471], [1.438, 0.533, 22.154], [6.924, 4.012, 20.016], [0.211, 7.181, 18.059], [1.693, 0.525, 19.945], [8.088, 5.676, 19.557], [0.324, 9.283, 21.874], [8.098, 5.785, 21.685], [2.126, 10.034, 17.574], [10.153, 9.141, 18.164], [4.074, 4.15, 19.15], [1.433, 7.532, 22.15], [10.249, 2.344, 13.137], [3.096, 2.252, 19.43], [6.928, 7.476, 20.027], [2.807, 0.538, 23.63], [0.343, 0.608, 17.952], [0.0, 7.528, 23.684], [2.948, 5.767, 19.573], [5.242, 7.534, 23.688], [6.805, 5.872, 17.911], [7.028, 0.557, 20.107], [8.061, 0.534, 23.648], [5.835, 7.697, 18.149], [4.097, 2.283, 23.259], [4.244, 0.562, 19.867], [2.846, 5.78, 21.667], [7.181, 9.281, 18.175], [1.434, 4.031, 22.152], [2.852, 9.294, 21.669], [9.411, 7.291, 19.639], [5.578, 9.286, 21.877], [8.317, 2.316, 19.638], [10.014, 3.81, 14.554], [2.803, 4.035, 23.625], [9.355, 2.279, 23.269], [0.318, 5.78, 21.869], [9.544, 2.504, 17.867], [8.058, 7.534, 23.642], [6.688, 4.034, 22.168], [10.5, 4.03, 23.686], [4.335, 1.904, 17.746], [2.85, 2.281, 21.668], [7.006, 2.2, 18.106], [2.804, 7.535, 23.62], [9.479, 5.402, 17.898], [8.577, 9.209, 19.596], [9.479, 0.588, 19.555], [9.352, 5.779, 23.268], [7.192, 3.679, 15.732], [8.057, 4.032, 23.642], [8.107, 9.291, 21.686], [0.34, 3.942, 18.565], [0.004, 0.53, 23.689], [1.612, 5.573, 18.016], [6.692, 0.534, 22.171], [4.233, 7.235, 19.245], [5.577, 2.284, 21.878], [6.687, 7.534, 22.169], [1.613, 2.386, 17.989], [3.967, 0.224, 16.16], [6.907, 5.236, 12.198], [5.561, 3.572, 13.79], [8.819, 5.336, 15.664], [2.708, 7.218, 12.389], [4.074, 1.818, 14.479], [9.972, 0.552, 16.124], [9.485, 4.007, 20.021], [2.056, 4.348, 14.982], [8.037, 1.694, 16.197], [6.165, 0.51, 16.334], [10.352, 7.062, 16.118], [4.574, 9.423, 18.003], [0.445, 9.1, 14.901], [2.614, 10.221, 14.435], [1.627, 2.217, 13.901], [5.659, 3.93, 17.55], [3.14, 0.959, 12.08]]}, "structure_after_r2SCAN": {"cell_angstrom": [10.5, 10.5, 29.0], "elements": "O O O Si O Si O Si O O O Si Si O Si O Si O O Si O O O Si Si O O O Si Si O Si O Si O Si O Si O Si O O Si O Si O O O O Si O O O O O O O O O O Si O Si O Si O O O O O Si O Hf Hf O Hf O O O O O O Hf O Hf Hf O Hf O Hf O O O O O Hf Hf Hf O O Hf O Hf O O O O Hf Hf O O O Hf O O O Hf O O Hf O O O Hf O O O O O O Hf O Hf O O O Hf O O Hf O O Hf O Dy O Sr Dy Sr O O O Sr Dy O O O Sr O O Dy O", "tags": "111010011010001111101001000000111001010101100100101101010011110010001110222112122122121111221112111212121121212122121122212221212111212212121221111111111111111111", "positions_angstrom": [[2.908, 5.719, 10.072], [3.118, 4.465, 12.349], [4.551, 0.51, 9.888], [3.048, 6.274, 8.541], [5.909, 6.231, 10.04], [3.704, 4.766, 6.076], [3.866, 1.414, 7.586], [3.511, 10.364, 10.901], [0.269, 0.239, 12.329], [5.513, 8.206, 5.461], [5.047, 6.138, 13.486], [8.765, 9.824, 6.394], [5.03, 0.634, 8.403], [2.208, 0.648, 5.637], [2.767, 0.936, 13.565], [6.401, 0.108, 11.67], [5.671, 7.443, 9.033], [0.392, 8.107, 12.25], [8.308, 1.35, 10.021], [8.962, 6.721, 6.585], [7.656, 6.449, 14.25], [8.94, 5.704, 7.864], [10.147, 10.12, 5.549], [4.251, 6.174, 14.956], [7.987, 1.631, 8.38], [7.657, 6.452, 5.614], [0.04, 3.918, 9.022], [5.44, 9.821, 7.511], [5.764, 9.775, 5.904], [8.961, 4.293, 8.661], [4.31, 9.086, 11.591], [5.971, 9.07, 11.394], [0.814, 1.38, 9.287], [3.611, 1.467, 5.986], [2.461, 5.691, 5.473], [6.602, 6.471, 13.092], [8.666, 0.412, 7.583], [7.96, 0.604, 11.47], [1.766, 6.825, 7.72], [1.011, 10.275, 9.196], [6.324, 6.992, 7.658], [7.798, 4.357, 9.83], [3.399, 4.267, 10.804], [6.371, 1.542, 8.453], [6.106, 6.777, 6.053], [8.613, 9.615, 11.654], [8.414, 3.063, 7.731], [5.112, 5.533, 5.65], [2.336, 9.755, 10.004], [1.471, 6.856, 6.11], [6.245, 8.728, 9.817], [10.373, 9.444, 9.938], [4.819, 0.511, 5.309], [4.28, 4.638, 15.535], [8.879, 8.308, 6.99], [5.056, 3.926, 10.606], [3.632, 4.993, 7.696], [3.628, 3.132, 5.663], [2.749, 6.638, 14.58], [0.247, 3.015, 11.42], [10.236, 9.399, 11.58], [6.534, 7.893, 12.314], [1.202, 9.896, 6.056], [1.726, 8.403, 5.576], [6.445, 4.841, 10.591], [1.096, 9.805, 7.66], [4.09, 7.516, 8.739], [7.354, 10.024, 5.577], [8.296, 1.559, 12.744], [2.485, 3.204, 9.988], [0.891, 2.861, 9.961], [10.402, 6.494, 5.843], [4.058, 8.766, 22.793], [9.315, 8.762, 22.806], [5.205, 0.013, 23.227], [2.898, 8.981, 18.966], [1.646, 3.455, 19.629], [0.278, 1.761, 21.409], [5.071, 7.237, 15.823], [5.53, 5.265, 21.408], [5.201, 3.516, 23.223], [1.721, 7.119, 19.287], [4.054, 5.263, 22.793], [8.061, 1.762, 21.222], [5.796, 0.015, 18.044], [1.396, 0.013, 21.691], [6.866, 3.53, 19.496], [0.212, 6.69, 17.679], [1.635, 0.016, 19.49], [8.063, 5.191, 19.124], [0.281, 8.763, 21.41], [8.056, 5.265, 21.222], [2.093, 9.539, 17.112], [10.121, 8.637, 17.643], [4.025, 3.582, 18.749], [1.39, 7.012, 21.687], [10.295, 2.099, 13.08], [3.049, 1.731, 18.977], [6.889, 6.946, 19.57], [2.764, 0.018, 23.166], [0.281, 0.151, 17.464], [-0.042, 7.008, 23.221], [2.913, 5.206, 19.114], [5.2, 7.014, 23.224], [6.87, 5.405, 17.36], [7.013, 0.053, 19.651], [8.019, 0.014, 23.184], [5.848, 7.206, 17.704], [4.055, 1.763, 22.795], [4.195, 0.081, 19.466], [2.804, 5.26, 21.204], [7.176, 8.787, 17.74], [1.392, 3.511, 21.688], [2.809, 8.774, 21.206], [9.395, 6.829, 19.233], [5.536, 8.766, 21.414], [8.267, 1.815, 19.17], [9.865, 3.485, 14.473], [2.761, 3.515, 23.162], [9.312, 1.759, 22.805], [0.276, 5.26, 21.405], [9.471, 2.026, 17.414], [8.015, 7.014, 23.179], [6.646, 3.514, 21.704], [10.458, 3.51, 23.223], [4.298, 1.367, 17.316], [2.808, 1.761, 21.205], [6.953, 1.702, 17.636], [2.762, 7.015, 23.156], [9.466, 4.94, 17.544], [8.561, 8.733, 19.141], [9.455, 0.096, 19.071], [9.31, 5.26, 22.804], [6.987, 3.242, 15.339], [8.014, 3.513, 23.178], [8.065, 8.771, 21.223], [0.276, 3.42, 18.131], [-0.038, 0.01, 23.226], [1.59, 5.021, 17.535], [6.65, 0.015, 21.708], [4.275, 6.517, 18.685], [5.535, 1.764, 21.415], [6.645, 7.014, 21.705], [1.549, 1.871, 17.555], [3.991, -0.416, 15.753], [6.893, 5.132, 12.125], [5.272, 3.34, 13.529], [8.541, 4.943, 15.475], [2.648, 7.145, 12.235], [4.12, 1.38, 14.328], [9.911, 0.146, 15.643], [9.435, 3.487, 19.598], [1.704, 4.432, 14.939], [7.906, 1.241, 15.659], [6.158, -0.05, 15.928], [10.418, 6.45, 15.722], [4.548, 8.891, 17.714], [0.435, 8.617, 14.702], [2.512, 9.909, 14.066], [1.635, 2.037, 13.917], [5.605, 3.446, 17.183], [3.066, 0.975, 11.944]]}, "notes_on_the_results": {"known_limit": "Where our DFT code holds a lanthanide's 4f shell in the core, it uses pslibrary's PAW files with an added f projector. That projector was set by agreement with VASP, so a repeat in VASP isn't wholly independent. "}, "run_times": ["melt and quench of 2 cells with the learned potential PET-MAD, 64 runs (162 atoms): 2,756 to 5,917 s each on 4 vCPUs (AMD EPYC, Intel Xeon).", "r²SCAN relaxation in our DFT code, 128 runs (162 atoms): 117 to 657 s each on 16 vCPUs (AMD EPYC, Intel Xeon).", "HSE06 single point in our DFT code, 3 runs (162 atoms): 577 to 1,061 s each on 16 vCPUs (AMD EPYC, Intel Xeon)."]}